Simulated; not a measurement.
{"material": "amorphous As₁₀Se₇₆S₁₄", "family": "infrared chalcogenide glasses", "design": {"base": "Se", "second": "S", "second_percent": 14, "third": "As", "third_percent": 10, "fourth": null, "fourth_percent": 0}, "nominal_atomic_percent": {"As": 10.0, "S": 14.0, "Se": 76.0}, "method": "A learned potential (a NEP) cooled 6 melts of about 100 atoms (starting temperature 1200 K) at 0.7 K/ps, under 0.3 GPa, and another, PET-MAD, annealed them. r²SCAN+rVV10 then relaxed each glass's atoms and volume at 0 K. The melts were cooled under a load, which was chosen to bring six trial glasses near their measured densities. So fast a quench leaves more disorder than a real glass has, and the composition may really crystallise or unmix. VASP then calculated the cells in r²SCAN+rVV10 at one k-point, without spin. A cell counts as relaxed if no force is over 0.15 eV/Å. A learned potential proposes how the ions follow a strain or a field, and directions in which it slides are pinned. That can leave one cell's modulus a fifth too high. The moduli are Voigt's averages, an upper bound. Neighbours are counted within 0.4 Å of the sum of their covalent radii but not across four-membered rings, and their means are over the atoms. The mean bond length averages each kind of bond's median. The formation energy is from the elements' crystals and molecules, whose runs had their own cutoff and k-meshes, with no correction. The electrons' responses are plain r²SCAN's. The spectrum is of independent electrons on a finer mesh, with the empty bands raised by HSE06's shift. Tauc's line is fitted where α is 100,000 to 400,000 per cm. The index is at 1550 nm, from that spectrum alone. The index leaves out the defects' absorption, below the Tauc gap or under 0.25 eV in r²SCAN. A nearly gapless cell's index can be a fifth from the others'.", "check_against_measurements": {"summary": "Against measurements on chalcogenide films and glasses, this method's mean error, and its root-mean-square error in a change, were: density 3% low and 4% (32 cases, and 1 with no value); Young's modulus 14% low and 20% (32 cases); index 7% high and 11% (18 cases); dielectric constant κ 4% high and 24% (8 cases, and 2 with no value); Tauc gap 22% low and 29% (27 cases). Over amorphous materials of all sorts, they were 1% high and 2% for 50 bond lengths, and 1% high and 13% for 53 coordination numbers. Between like materials the Tauc gap did no better than predicting no change. There were too few cases to judge dielectric constant κ. No formation energy or thermal conductivity was compared.", "properties": {"density": {"bar": "met", "least_change_taken_as_resolved": "10%"}, "Young's modulus": {"bar": "missed, with an error in a change of 20%, against a bar of 13% and 44% for predicting no change", "least_change_taken_as_resolved": "22%"}, "refractive index": {"bar": "missed, with an error in a change of 11%, against a bar of 3.5% and 22% for predicting no change", "least_change_taken_as_resolved": "13%"}, "mean bond length": {"bar": "missed, with an error in a change of 2.7% among films, against a bar of 2% and 22% for predicting no change", "least_change_taken_as_resolved": "4%"}, "mean coordination number": {"bar": "missed, with an error in a change of 13% (15% among films), against a bar of 10% and 69% for predicting no change", "least_change_taken_as_resolved": "17%"}}, "failed": {"Tauc gap, between like materials": "an error in a change of 29%, against a bar of 9% and 24% for predicting no change"}}, "remarks": ["Tauc's line is fitted to the cells' mean r²SCAN spectrum of independent electrons, raised by that much, where α is 100,000 to 400,000 cm⁻¹."], "density_g_per_cm3": {"mean": 3.943, "standard_error": 0.038, "cells": 6}, "youngs_modulus_gpa": {"mean": 12.103, "standard_error": 0.58, "cells": 6}, "refractive_index": {"mean": 2.603, "standard_error": 0.024, "cells": 4}, "static_dielectric_constant": {"mean": 8.6, "standard_error": 0.558, "cells": 3}, "tauc_gap_ev": {"mean": 1.523, "standard_error": 0.06, "cells": 4}, "mean_coordination": {"mean": 2.1, "standard_error": 0.009, "cells": 6}, "mean_bond_length_angstrom": {"mean": 2.34, "standard_error": 0.001, "cells": 6}, "formation_energy_ev_per_atom": {"mean": 0.071, "standard_error": 0.002, "cells": 6}, "reuss_lower_bound_on_youngs_modulus_gpa": 10.468, "neighbours": {"As": {"S": {"number": 0.567, "median_distance_angstrom": 2.285}, "Se": {"number": 2.45, "median_distance_angstrom": 2.429}}, "S": {"As": {"number": 0.405, "median_distance_angstrom": 2.285}, "S": {"number": 0.286, "median_distance_angstrom": 2.037}, "Se": {"number": 1.31, "median_distance_angstrom": 2.219}}, "Se": {"As": {"number": 0.322, "median_distance_angstrom": 2.429}, "S": {"number": 0.241, "median_distance_angstrom": 2.219}, "Se": {"number": 1.434, "median_distance_angstrom": 2.358}}}, "spectrum": {"note": "Near and below the gap it includes the defect states that so fast a quench leaves.", "photon_energy_ev": [0.5, 1.0, 1.5, 2.0, 2.5, 3.0, 3.5, 4.0, 4.5], "epsilon_2": [0.0, 0.401, 0.692, 1.296, 3.756, 5.947, 7.317, 7.94, 7.741]}, "notes_on_the_results": {"remarks": ["Cell 1 gave no response to a field. Its gap in r²SCAN is under 0.25 eV, which is too narrow for a finite field.", "HSE06's highest filled and lowest empty levels at Γ, which may be a defect's, lie 0.08, 0.86, 1.81, 1.79 eV apart in the cells. It puts the six levels on each side of the gap 0.56 eV further apart, on average, than r²SCAN does.", "The cells' own indices are 2.599, 2.671, 2.572, 2.569, and those cells' mean density is 3.893 g/cm³."]}, "run_times": ["melt and quench on a learned NEP in LAMMPS, and an anneal on PET-MAD-S 1.6, 6 runs (100 atoms): 787 to 885 s each on 4 vCPUs (Intel Xeon).", "r²SCAN+rVV10 relaxation in VASP, 6 runs (100 atoms): 703 to 8,028 s each on 16 vCPUs (AMD EPYC, Intel Xeon).", "r²SCAN response to a field in VASP, with no result: 177 s on 16 vCPUs (AMD EPYC).", "r²SCAN+rVV10 elastic constants in VASP, 6 runs (100 atoms): 784 to 10,342 s each on 16 vCPUs (AMD EPYC, Intel Xeon).", "HSE06 levels in VASP, 4 runs (100 atoms): 215 to 1,399 s each on 16 vCPUs (AMD EPYC, Intel Xeon).", "r²SCAN optical spectrum in VASP, 4 runs (100 atoms): 638 to 3,190 s each on 16 vCPUs (AMD EPYC, Intel Xeon).", "r²SCAN response to a field in VASP, 3 runs (100 atoms): 2,208 to 4,276 s each on 16 vCPUs (AMD EPYC).", "r²SCAN+rVV10 force constants in VASP, 3 runs (100 atoms): 806 to 933 s each on 16 vCPUs (AMD EPYC, Intel Xeon)."]}